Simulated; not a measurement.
{"formula": "FeCoRh2", "space_group": "P4/mmm", "property": "relaxed structure and formation energy", "method": {"name": "r²SCAN", "program": "dft", "known_error": "On magnetic metals in our tests, it missed measured formation enthalpies by 0.08 eV per atom and volumes by 2% on average. Its competing phases and elements may have used any of our builds. Put on one zero, their energies agreed within 0.13 meV per atom in nine of ten, but about one magnetic run in fifty ended in another state."}, "notes": ["A learned potential took the relaxation's first steps, and DFT finished it. No distortion of lower symmetry was looked for, except any that an order of spins or orbitals brings, so the crystal may be unstable against one.", "The hull is built from a list of measured and predicted phases of these elements, in the same method. Most of those were relaxed by a learned potential and then loosely by DFT, which in a few left the potential's cell as it was.", "In our tests the cohesive energies of 22 transition metals missed by 0.4 eV per atom on average, and a compound carries its elements' errors in proportion.", "The states at the Fermi level are averaged over about 0.1 eV.", "The formation energy is relative to ferromagnetic bcc Fe, ferromagnetic fcc Co (lower in r²SCAN than its usual form) and fcc Rh.", "Our list of phases has no other structure of this formula, so none was compared.", "r²SCAN puts the magnetic metals Cr, Fe and Co too low in energy beside many of their compounds, so one that has been made can seem unstable, most of all where that element is among its competing phases. In our tests, the formation energies of CoSb, Co₂P, Zr₂Co, HfCo₂, FeGe, FeSi and Cr₃Si lay about 0.1 to 0.2 eV per atom above measured ones, but those of Pt's alloys with Cr or Fe (CrPt₃, FePt, FePt₃ and Fe₃Pt) lay about as far below.", "The calculation leaves out spin–orbit coupling, which is strong on Rh, and can change or remove the moments, and with them the order and any gap.", "r²SCAN can give a metal moments that are too large, or that the real one lacks, and can choose the wrong order."], "caution": "Some of these results are doubtful; see the notes after them.", "structure": {"cell": {"a": 4.203, "c": 2.984}, "sites": [["Fe", "1a", 0, 0, 0], ["Co", "1c", 0.5, 0.5, 0], ["Rh", "2e", 0, 0.5, 0.5]], "relaxed_in": "r²SCAN", "before_relaxation": {"source": "a calculated one from the Open Quantum Materials Database", "space_group": "P4/mmm", "cell": {"a": 3.757, "c": 3.621}, "sites": [["Fe", "1a", 0, 0, 0], ["Co", "1c", 0.5, 0.5, 0], ["Rh", "2e", 0, 0.5, 0.5]]}}, "values": {"formation_energy_eV_per_atom": -0.118, "energy_above_hull_meV_per_atom": 14, "cohesive_energy_eV_per_atom": 5.19, "band_gap_eV": 0.0, "states_at_fermi_level_per_eV_per_atom": 0.57, "unenhanced_sommerfeld_coefficient_mJ_per_K2_per_mol_of_atoms": 1.34, "density_g_per_cm3": 10.1, "volume_Å3_per_atom": 13.18, "magnetic_order": "ferromagnetic", "kind_of_order_is_decided_in_this_method": true, "net_moment_μB_per_formula_unit": 7.64, "dimensions_of_bonding": 3, "is_polar": false, "nearest_neighbours_Å": {"Co–Rh": 2.58, "Fe–Rh": 2.58}, "neighbours": {"Fe": "8 Rh at 2.58 Å, 4 Co at 2.97 Å and 2 Fe at 2.98 Å", "Co": "8 Rh at 2.58 Å, 4 Fe at 2.97 Å and 2 Co at 2.98 Å", "Rh": "4 Fe at 2.58 Å, 4 Co at 2.58 Å and 6 Rh (4 at 2.97 and 2 at 2.98 Å)"}, "lowest_mixture_of_other_formulas": [{"formula": "FeRh", "space_group": "Pm-3m", "share_of_atoms": 0.488, "formation_energy_eV_per_atom": -0.235, "structure_is_from": "the Materials Project"}, {"formula": "Co7Rh6", "space_group": "R-3m", "share_of_atoms": 0.464, "formation_energy_eV_per_atom": -0.029, "structure_is_from": "our own calculations"}, {"formula": "FeRh7", "space_group": "Fm-3m", "share_of_atoms": 0.048, "formation_energy_eV_per_atom": -0.065, "structure_is_from": "Alexandria"}], "energy_above_that_mixture_meV_per_atom": 14}, "notes_on_the_results": {"notes": ["The crystal's relaxation moved far from the starting structure."]}, "run_times": {"relaxation_and_ground_state": ["The learned potential PET-OMat, first guess at the structure, which DFT may not use (4 atoms): 15 s on 4 vCPUs (AMD EPYC).", "r²SCAN single point, 20 runs: from 6 s (4 atoms, 180 k-points, spin-polarised) to 49 s (16 atoms, 200 k-points, spin-polarised, light settings) on 4 vCPUs (AMD EPYC), summing to 5.8 min.", "r²SCAN single point (8 atoms, 882 k-points, spin-polarised): 15 s on 16 vCPUs (AMD EPYC).", "r²SCAN relaxation, 2 runs (4 atoms, 686 k-points, spin-polarised): 18 s (6 steps) and 19 s (11 steps) on 4 vCPUs (AMD EPYC).", "r²SCAN relaxation, 3 runs (spin-polarised): from 20 s (4 atoms, 3,872 k-points, 5 steps) to 21 s (8 atoms, 350 k-points, 2 steps) on 16 vCPUs, summing to 62 s.", "r²SCAN single point (16 atoms, 200 k-points, spin-polarised, light settings): 45 s on 4 vCPUs (AMD EPYC).", "r²SCAN single point with band energies (4 atoms, 3,872 k-points, bands at 354 k-points, spin-polarised): 11 s on 16 vCPUs (AMD EPYC).", "Together these used 53 vCPU-minutes."]}}